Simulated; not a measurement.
{"formula": "Y5Ni2Ga", "space_group": "I4/mcm", "property": "orbital make-up of the electronic states", "method": {"name": "r²SCAN, with Löwdin's projections of the states", "program": "our DFT code", "known_error": "In our tests on 61 crystals, our DFT code and VASP agreed within 0.05 eV on a centre and 1 point on a share nine times in ten, but another choice of orbitals often changes a share by 10 to 60% of itself, and typically moves a centre by 0.1 eV, or by 0.3 for an early metal's d and 0.7 for a metal's p."}, "notes": ["Our DFT code projects the states on free atoms' orbitals, made orthogonal by Löwdin's method, and our own script averages over energy, so counts and shares are approximate.", "A shell's centre is the mean energy of the middle 80% of its filled states, over all its element's atoms, and its marks are the means around their 10% and 90% points. Its count includes its share of the bonds, so a formally empty shell has one too.", "Energies are from the Fermi level, and states are counted down to −12 eV, or −17 for Y 4d, Ga 4s and Ga 4p. A shell may have gaps between its marks, so its centre is a mean and needn't be a level. Weight in a distant band can pull a mark far out, and the centre too.", "Densities of states are of both spins, and are converged to about 5%, except beside narrow peaks and in dips. Those at the Fermi level are averaged over about 0.1 eV, so beside a steep edge they take in its tail.", "The rest of the states lies in shells that aren't named, such as most elements' outer s, or in no orbital, as between the atoms. Most metals' empty p shells aren't projected on, so their neighbours' counts and shares take in part of that weight.", "The d shell of Y is wide enough to take in part of the neighbours' states, so its weight in the filled states and at the Fermi level can be too high."], "caution": "The crystal's structure or ground state is in some doubt; see the notes after the results.", "values": {"filled_shells": {"Y 4d": {"electrons_per_atom": 2.1, "centre_eV": -1.6, "lower_mark_eV": -3.6, "upper_mark_eV": -0.2}, "Ni 3d": {"electrons_per_atom": 8.9, "centre_eV": -1.95, "lower_mark_eV": -2.5, "upper_mark_eV": -1.2}, "Ga 4s": {"electrons_per_atom": 1.2, "centre_eV": -6.18, "lower_mark_eV": -6.7, "upper_mark_eV": -4.0}, "Ga 4p": {"electrons_per_atom": 2.7, "centre_eV": -1.54, "lower_mark_eV": -3.1, "upper_mark_eV": -0.3}}, "states_at_the_fermi_level_per_eV_per_atom": 0.93, "mean_states_per_eV_per_atom_in_ranges_from_the_fermi_level": {"−1.5 to 0 eV": 0.87, "−0.3 to 0 eV": 1.06, "0 to 0.3 eV": 0.99, "0 to 1.5 eV": 1.13}, "shares_at_the_fermi_level_percent": {"Y 4d": 70, "Ga 4p": 9, "Ni 3d": 8, "the rest": 13}, "states_at_the_fermi_level_per_eV_per_atom_of_its_element": {"Y 4d": 1.03, "Ni 3d": 0.29, "Ga 4s": 0.026, "Ga 4p": 0.65}}, "structure": {"cell": {"a": 7.609, "c": 13.082}, "sites": [["Y", "4c", 0, 0, 0], ["Y", "16l", 0.1625, 0.6625, 0.1392], ["Ni", "8h", 0.3764, 0.8764, 0], ["Ga", "4a", 0, 0, 0.25]], "relaxed_in": "r²SCAN", "starting_structure": "a calculated one from the Alexandria database"}, "ground_state": {"method": "r²SCAN", "program": "our DFT code", "energy_above_hull_meV_per_atom": 25, "magnetic_order": "ferromagnetic", "kind_of_order_is_decided_in_this_method": false}, "notes_on_the_results": {"notes": ["Within 1.5 eV of the Fermi level the density of states, per eV and atom and averaged over about 0.1 eV, is highest (1.72) at the lower end of that range. Within 1.5 eV of the Fermi level it is lowest (0.56) at −0.70 eV.", "The remaining notes are on the crystal's structure and ground state.", "The magnetic order is undecided, since the lowest states are too close to rank with confidence. DFT often gives a metal weak moments that the real one lacks, so this one's may not be real."]}, "run_times": {"this_property": ["Our DFT code, r²SCAN single point with density of states (16 atoms, 6×6×6 k-mesh, 10×10×10 k-mesh for the density of states, spin-polarised): 1.8 min on 16 vCPUs (AMD EPYC)."]}}